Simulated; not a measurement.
{"formula": "Ag2NiI4", "space_group": "Fmm2", "property": "band gap", "method": {"name": "HSE06, without phonons or spin–orbit coupling, but for the values that name the coupling", "program": "dft", "known_error": "In our tests on 44 magnetic insulators of 3d metals, HSE06 missed the measured gap, mostly an edge of absorption, by 0.7 eV on average, and was usually too wide."}, "notes": ["Whether the gap is direct is judged in the zone of the magnetic cell, which is twice as large as the crystal's primitive cell and folds its bands.", "That is with the moments along c, and is only an estimate, since a magnet's band edges may be other states in the two methods.", "The remaining notes are on the crystal's structure and ground state.", "r²SCAN+U+rVV10 can choose the wrong magnetic order, or give one to a crystal that really has none.", "With a U, an order of the d orbitals can distort a crystal far more than it really does."], "values": {"band_gap_eV": 1.93, "gap_type": "indirect", "least_direct_gap_eV": 2.04, "band_gap_with_spin_orbit_eV": 1.78, "sizes_of_the_largest_moments_within_atomic_spheres_μB": {"Ni": 1.6}}, "structure": {"cell": {"a": 9.046, "b": 9.399, "c": 11.343}, "sites": [["Ag", "8b", 0.25, 0.25, 0], ["Ni", "4a", 0, 0, 0.2351], ["I", "8c", 0, 0.2458, 0.6495], ["I", "8d", 0.2383, 0, 0.3646]], "relaxed_in": "r²SCAN+U+rVV10 (U = 2.4 eV on Ni)", "starting_structure": "a calculated one from the Alexandria database"}, "ground_state": {"method": "r²SCAN+U+rVV10", "program": "dft", "energy_above_hull_meV_per_atom": 70, "band_gap_eV": 1.12, "band_gap_with_spin_orbit_eV": 0.97, "magnetic_order": "antiferromagnetic"}, "notes_on_the_results": {"notes": ["The gap with spin–orbit coupling is HSE06's, less the 0.15 eV that the coupling takes from the gap in r²SCAN+U+rVV10 on this structure.", "The remaining notes are on the crystal's structure and ground state.", "The crystal's relaxation began in space group I-42m with 7 atoms in the primitive cell, and didn't keep that symmetry."]}, "run_times": {"this_property": ["HSE06 single point with band energies (14 atoms, 18 k-points, bands at 8 k-points, spin-polarised): 4.5 min on 16 vCPUs (Intel Xeon)."]}}